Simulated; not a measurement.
{"formula": "K4HCl2F", "space_group": "P2/m", "property": "orbital make-up of the electronic states", "method": {"name": "r²SCAN+rVV10, with Löwdin's projections of the states", "program": "our DFT code", "known_error": "In our tests on 61 crystals, our DFT code and VASP agreed within 0.05 eV on a centre and 1 point on a share nine times in ten, but another choice of orbitals often changes a share by 10 to 60% of itself, and typically moves a centre by 0.1 eV, or by 0.3 for an early metal's d and 0.7 for a metal's p."}, "notes": ["Our DFT code projects the states on free atoms' orbitals, made orthogonal by Löwdin's method, and our own script averages over energy, so counts and shares are approximate.", "A shell's centre is the mean energy of the middle 80% of its filled states, over all its element's atoms, and its marks are the means around their 10% and 90% points. Its count includes its share of the bonds, so a formally empty shell has one too.", "What a shell has below the lowest energy that is counted, as in the 2s bands of N, O and F, is left out, so its count can be short.", "Energies are from the valence-band top, and states are counted down to −12 eV, or −17 for K 3p. A shell may have gaps between its marks, so its centre is a mean and needn't be a level. Weight in a distant band can pull a mark far out, and the centre too.", "The shares of the highest filled and the lowest empty state are means over any states that are degenerate with them. Those within 0.3 eV can differ, since a flatter band nearby can outweigh that state.", "The remaining notes are on the crystal's structure and ground state.", "The gap in r²SCAN+rVV10 is typically 20 to 30% too narrow, by our tests."], "caution": "Some of these results are doubtful; see the notes after them.", "structure": {"cell": {"a": 7.127, "b": 4.118, "c": 7.194, "beta": 109.26}, "sites": [["K", "2m", 0.2679, 0, 0.7853], ["K", "2n", 0.2464, 0.5, 0.2178], ["H", "1a", 0, 0, 0], ["Cl", "1f", 0, 0.5, 0.5], ["Cl", "1g", 0.5, 0, 0.5], ["F", "1e", 0.5, 0.5, 0]], "relaxed_in": "r²SCAN+rVV10", "starting_structure": "a calculated one from the Alexandria database"}, "values": {"filled_shells": {"K 3p": {"electrons_per_atom": 6.0, "centre_eV": -12.54, "lower_mark_eV": -12.7, "upper_mark_eV": -12.4}, "H 1s": {"electrons_per_atom": 1.6, "centre_eV": -0.17, "lower_mark_eV": -0.3, "upper_mark_eV": 0.0}, "Cl 3p": {"electrons_per_atom": 5.8, "centre_eV": -2.14, "lower_mark_eV": -2.5, "upper_mark_eV": -1.7}, "F 2p": {"electrons_per_atom": 5.8, "centre_eV": -2.88, "lower_mark_eV": -3.0, "upper_mark_eV": -2.7}}, "shares_within_0.3_eV_of_the_valence_band_top_percent": {"H 1s": 80, "Cl 3p": 4, "the rest": 17}, "shares_within_0.3_eV_of_the_conduction_band_bottom_percent": {"Cl 3p": 3, "H 1s": 2, "the rest": 94}, "shares_of_the_highest_filled_state_percent": {"H 1s": 89, "Cl 3p": 2, "the rest": 9}, "shares_of_the_lowest_empty_state_percent": {"Cl 3p": 4, "the rest": 96}}, "ground_state": {"method": "r²SCAN+rVV10", "program": "our DFT code", "energy_above_hull_meV_per_atom": 32, "magnetic_order": "none"}, "notes_on_the_results": {"notes": ["The highest energy at which K 3p holds most of the states is −12.23 eV, and the next band begins 9.15 eV above that.", "The rest of the states lies in shells that aren't named, such as most elements' outer s, or in no orbital, as between the atoms. At the conduction-band bottom it is so large that the named shells are a poor description. Most metals' empty p shells aren't projected on, so their neighbours' counts and shares take in part of that weight."]}, "run_times": {"this_property": ["Our DFT code, r²SCAN+rVV10 single point with density of states (8 atoms, 96 k-points, 1,008-point k-mesh for the density of states): 21 s on 16 vCPUs (Intel Xeon)."]}}